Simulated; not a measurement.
{"formula": "CaMn5Br12", "space_group": "C2/m", "property": "relaxed structure and formation energy", "method": {"name": "r²SCAN+U+rVV10 (U = 1.7 eV on Mn)", "program": "dft", "known_error": "On oxides and halides with a U in our tests, it missed measured formation enthalpies by 0.03 eV per atom and volumes by 2% on average. Its competing phases and elements may have used any of our builds. Put on one zero, their energies agreed within 0.13 meV per atom in nine of ten, but about one magnetic run in fifty ended in another state."}, "notes": ["A learned potential took the relaxation's first steps, and DFT finished it. No distortion of lower symmetry was looked for, except any that an order of spins or orbitals brings, so the crystal may be unstable against one.", "The hull is built from a list of measured and predicted phases of these elements, in the same method. Most of those were relaxed by a learned potential and then loosely by DFT, which in a few left the potential's cell as it was.", "The energies of the metals with a U, and of O₂, F₂ and Cl₂, each have a shift that is fitted to measured formation enthalpies.", "A label such as Mn1 counts that element's sites, in the structure's order.", "The formation energy is relative to fcc Ca, Mn's fitted energy and solid Br₂.", "Our list of phases has no other structure of this formula, so none was compared.", "In our tests on five chlorides and bromides, the gap in r²SCAN with a U was up to 1.5 eV too narrow.", "r²SCAN+U+rVV10 can choose the wrong magnetic order, or give one to a crystal that really has none."], "caution": "Some of these results are doubtful; see the notes after them.", "structure": {"cell": {"a": 6.78, "b": 11.744, "c": 12.749, "beta": 79.8}, "sites": [["Ca", "2a", 0, 0, 0], ["Mn", "2d", 0, 0.5, 0.5], ["Mn", "4g", 0, 0.3333, 0], ["Mn", "4h", 0, 0.1666, 0.5], ["Br", "4i", 0.2058, 0, 0.3807], ["Br", "4i", 0.3938, 0, 0.8754], ["Br", "8j", 0.2066, 0.3336, 0.381], ["Br", "8j", 0.1346, 0.1762, 0.1246]], "relaxed_in": "r²SCAN+U+rVV10 (U = 1.7 eV on Mn)", "before_relaxation": {"source": "a guess, made by putting other elements into another crystal's structure, and relaxing or resizing it with learned potentials", "space_group": "C2/m", "cell": {"a": 6.833, "b": 11.847, "c": 14.037, "beta": 90.11}, "sites": [["Ca", "2a", 0, 0, 0], ["Mn", "2d", 0, 0.5, 0.5], ["Mn", "4g", 0, 0.3333, 0], ["Mn", "4h", 0, 0.1666, 0.5], ["Br", "4i", 0.1664, 0, 0.3954], ["Br", "4i", 0.354, 0, 0.8895], ["Br", "8j", 0.1662, 0.3333, 0.3948], ["Br", "8j", 0.1776, 0.1773, 0.1103]]}}, "values": {"formation_energy_eV_per_atom": -1.426, "energy_above_hull_meV_per_atom": 7, "band_gap_eV": 3.62, "density_g_per_cm3": 4.23, "volume_Å3_per_atom": 27.75, "magnetic_order": "ferrimagnetic", "kind_of_order_is_decided_in_this_method": false, "net_moment_μB_per_formula_unit": 5.0, "dimensions_of_bonding": 2, "is_polar": false, "nearest_neighbours_Å": {"Mn–Br": 2.7, "Ca–Br": 2.85}, "neighbours": {"Ca": "6 Br at 2.85 Å [CaBr₆ octahedron]", "Mn1, Mn2 and Mn3": "6 Br at 2.70 to 2.71 Å [MnBr₆ octahedron, angles 87 to 94°]", "Br1 and Br3": "3 Mn at 2.71 Å", "Br2 and Br4": "2 Mn at 2.70 Å and 1 Ca at 2.85 Å"}, "shortest_distances_of_other_pairs_Å": {"Mn–Mn": 3.91, "Ca–Mn": 3.91}, "lowest_mixture_of_other_formulas": [{"formula": "MnBr2", "space_group": "P-3m1", "share_of_atoms": 0.833, "formation_energy_eV_per_atom": -1.26}, {"formula": "CaBr2", "space_group": "R-3m", "share_of_atoms": 0.167, "formation_energy_eV_per_atom": -2.298, "structure_is_from": "Alexandria"}], "energy_above_that_mixture_meV_per_atom": 7}, "notes_on_the_results": {"notes": ["Through its 6 Br, Ca shares edges with 6 Mn. Through their 6 Br, Mn1 and Mn3 each share edges with 6 Mn. Through its 6 Br, Mn2 shares edges with 3 Ca and 3 Mn.", "The strongest bonds, judged by their lengths, form layers, and the shortest contact between those is Br–Br at 3.86 Å.", "The CaBr₂ in the mixture lies 7 meV per atom below a measured form, which is in space group Pnnm (COD 4031227).", "The magnetic order is undecided, since the lowest states are too close to rank with confidence.", "Occupations of the d shells' natural orbitals, out of 1 for each spin, with U = 1.7 eV on Mn: Mn1, majority 1.00 × 5 and minority 0.10 × 2, 0.02 × 3; Mn2, majority 1.00 × 5 and minority 0.10 × 2, 0.02 × 3; Mn3, majority 1.00 × 5 and minority 0.10 × 2, 0.02 × 3.", "Whether the band gap is direct is left open, since the calculated cell is nearly 3 copies of a smaller one, whose bands it folds together."]}, "run_times": {"relaxation_and_ground_state": ["The learned potential PET-OMat, first guess at the structure, which DFT may not use (18 atoms): 19 s on 4 vCPUs (AMD EPYC).", "r²SCAN+U+rVV10 single point, 32 runs (spin-polarised): from 4 s (18 atoms, 30 k-points, light settings) to 19 s (36 atoms, 9 k-points, light settings) on 16 vCPUs, summing to 5.4 min.", "r²SCAN+U+rVV10 single point, 10 runs (18 atoms, spin-polarised, light settings): from 24 s to 35 s (both of those: 12 k-points) on 4 vCPUs (Intel Xeon), summing to 4.9 min.", "r²SCAN+U+rVV10 relaxation, 6 runs (spin-polarised): from 9 s (18 atoms, 24 k-points, 2 steps) to 33 s (18 atoms, 96 k-points, 2 steps) on 16 vCPUs, summing to 2.0 min.", "r²SCAN+U+rVV10 single point with band energies, 3 runs (18 atoms, 96 k-points, spin-polarised): from 11 s (bands at 17 k-points) to 69 s (bands at 65 k-points) on 16 vCPUs, summing to 2.2 min.", "Together these used 2.9 vCPU-hours."]}}